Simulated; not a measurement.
{"formula": "V3Zn2N", "space_group": "P4_132", "property": "phonon spectrum", "method": {"name": "harmonic phonons by finite displacements in r²SCAN", "program": "The DFT code for the forces and phonopy 4.13 for the interpolation, with our own scripts for the force constants and sums", "known_error": "In our tests on crystals that r²SCAN makes metals without moments, the entropy at 298 K was typically 2% from the measured one and at worst 13% too low (13 crystals), the highest optical frequency at Γ, without any longitudinal shift, typically 4% and at worst 14% (14), and the zone's boundary wasn't tested."}, "notes": ["The force constants are from frozen waves at 4 distinct wavevectors, on a superlattice that is at least 13 Å across.", "The electrons are smeared by 0.15 eV, which weakens any anomaly that comes from the Fermi surface.", "The sums over the modes are given whether or not the crystal survives to each temperature, and leave out anharmonicity, thermal expansion and the electrons' part.", "The k-points can move a metal's low modes far: in our tests a denser mesh raised one by half in one metal, and made a large imaginary one real in another.", "An instability that the Fermi surface causes between the calculated wavevectors could be missed, as could a weak one to a uniform strain.", "The Debye temperature is that of a Debye spectrum with the same mean frequency, and can lie far from the usual one, which rests on the sound waves.", "The dispersion's lines are in the reciprocal axes of the conventional cell, and run from Γ up to the wave that doubles the primitive cell. A point with * is interpolated, which is least sure for the lowest branches, and can make a real mode imaginary."], "caution": "Some of these results are doubtful; see the notes after them.", "values": {"has_imaginary_modes": false, "highest_frequency_cm-1": 623, "optical_frequencies_at_gamma_cm-1": [126, 126, 140, 140, 140, 175, 176, 181, 181, 181, 184, 184, 184, 200, 200, 200, 201, 217, 217, 222, 222, 222, 223, 223, 223, 238, 238, 246, 246, 246, 247, 247, 247, 249, 249, 249, 255, 258, 258, 258, 260, 260, 278, 278, 278, 286, 286, 286, 288, 288, 300, 305, 305, 305, 334, 334, 334, 581, 581, 581, 587, 587, 591, 591, 591, 603, 622, 622, 622], "frequencies_at_zone_boundary_cm-1": {"X": [100, 100, 102, 102, 142, 142, 145, 145, 163, 163, 172, 172, 182, 182, 191, 191, 195, 195, 208, 208, 208, 208, 219, 219, 221, 221, 227, 227, 237, 237, 238, 238, 246, 246, 249, 249, 254, 254, 257, 257, 259, 259, 268, 268, 271, 271, 273, 273, 276, 276, 286, 286, 287, 287, 307, 307, 314, 314, 337, 337, 576, 576, 587, 587, 590, 590, 596, 596, 615, 615, 622, 622], "M": [118, 118, 123, 123, 134, 134, 144, 144, 166, 166, 171, 171, 176, 176, 176, 176, 191, 191, 203, 203, 212, 212, 220, 220, 226, 226, 237, 237, 238, 238, 240, 240, 250, 250, 252, 252, 254, 254, 256, 256, 260, 260, 260, 260, 273, 273, 273, 273, 281, 281, 285, 285, 297, 297, 308, 308, 310, 310, 331, 331, 574, 574, 583, 583, 591, 591, 599, 599, 618, 618, 621, 621], "R": [126, 126, 126, 126, 158, 158, 158, 158, 161, 161, 161, 161, 184, 184, 184, 184, 184, 184, 184, 184, 216, 216, 216, 216, 233, 233, 233, 233, 236, 236, 236, 236, 249, 249, 249, 249, 258, 258, 258, 258, 262, 262, 262, 262, 268, 268, 268, 268, 287, 287, 287, 287, 301, 301, 301, 301, 324, 324, 324, 324, 580, 580, 580, 580, 598, 598, 598, 598, 620, 620, 620, 620]}, "dispersion_cm-1": {"(ζ, 0, 0)": {"ζ = 0": [0, 0, 0, 126, 126, 140, 140, 140, 175, 176, 181, 181, 181, 184, 184, 184, 201, 201, 201, 201, 217, 217, 222, 222, 222, 223, 223, 223, 238, 238, 246, 246, 246, 247, 247, 247, 249, 249, 249, 255, 257, 257, 257, 260, 260, 278, 278, 278, 286, 286, 286, 288, 288, 300, 305, 305, 305, 334, 334, 334, 581, 581, 581, 587, 587, 591, 591, 591, 603, 622, 622, 622], "ζ = 1/4*": [56, 57, 89, 123, 124, 141, 142, 143, 160, 174, 176, 179, 184, 185, 187, 189, 201, 203, 205, 205, 205, 211, 214, 219, 224, 227, 228, 234, 234, 236, 237, 240, 244, 247, 250, 250, 250, 254, 255, 256, 257, 258, 262, 263, 263, 271, 275, 278, 281, 283, 287, 287, 291, 296, 302, 309, 311, 316, 334, 341, 577, 578, 585, 587, 589, 592, 592, 595, 607, 621, 622, 622], "ζ = 1/2": [100, 100, 102, 102, 142, 142, 145, 145, 163, 163, 172, 172, 182, 182, 191, 191, 195, 195, 208, 208, 208, 208, 219, 219, 221, 221, 227, 227, 237, 237, 238, 238, 246, 246, 249, 249, 254, 254, 257, 257, 259, 259, 268, 268, 271, 271, 273, 273, 276, 276, 286, 286, 287, 287, 307, 307, 314, 314, 337, 337, 576, 576, 587, 587, 590, 590, 596, 596, 615, 615, 622, 622]}, "(ζ, ζ, 0)": {"ζ = 0": [0, 0, 0, 126, 126, 140, 140, 140, 175, 176, 181, 181, 181, 184, 184, 184, 201, 201, 201, 201, 217, 217, 222, 222, 222, 223, 223, 223, 238, 238, 246, 246, 246, 247, 247, 247, 249, 249, 249, 255, 257, 257, 257, 260, 260, 278, 278, 278, 286, 286, 286, 288, 288, 300, 305, 305, 305, 334, 334, 334, 581, 581, 581, 587, 587, 591, 591, 591, 603, 622, 622, 622], "ζ = 1/4*": [74, 77, 118, 124, 124, 140, 143, 146, 156, 173, 174, 176, 182, 183, 184, 188, 191, 197, 198, 209, 210, 212, 218, 220, 223, 224, 231, 232, 236, 239, 241, 241, 247, 247, 248, 249, 252, 253, 255, 257, 259, 260, 261, 263, 266, 269, 272, 275, 282, 285, 285, 289, 289, 297, 303, 306, 313, 314, 331, 340, 576, 577, 583, 588, 589, 591, 595, 597, 610, 620, 621, 623], "ζ = 1/2": [118, 118, 123, 123, 134, 134, 144, 144, 166, 166, 171, 171, 176, 176, 176, 176, 191, 191, 203, 203, 212, 212, 220, 220, 226, 226, 237, 237, 238, 238, 240, 240, 250, 250, 252, 252, 254, 254, 256, 256, 260, 260, 260, 260, 273, 273, 273, 273, 281, 281, 285, 285, 297, 297, 308, 308, 310, 310, 331, 331, 574, 574, 583, 583, 591, 591, 599, 599, 618, 618, 621, 621]}, "(ζ, ζ, ζ)": {"ζ = 0": [0, 0, 0, 126, 126, 140, 140, 140, 175, 176, 181, 181, 181, 184, 184, 184, 201, 201, 201, 201, 217, 217, 222, 222, 222, 223, 223, 223, 238, 238, 246, 246, 246, 247, 247, 247, 249, 249, 249, 255, 257, 257, 257, 260, 260, 278, 278, 278, 286, 286, 286, 288, 288, 300, 305, 305, 305, 334, 334, 334, 581, 581, 581, 587, 587, 591, 591, 591, 603, 622, 622, 622], "ζ = 1/4*": [89, 92, 123, 126, 133, 140, 143, 152, 158, 172, 172, 175, 175, 180, 184, 187, 191, 197, 198, 200, 200, 216, 218, 220, 225, 229, 231, 232, 237, 240, 241, 242, 244, 244, 251, 252, 254, 256, 256, 258, 260, 260, 262, 263, 265, 268, 273, 278, 279, 284, 286, 288, 288, 299, 303, 307, 313, 315, 329, 339, 575, 577, 582, 586, 590, 593, 596, 600, 612, 619, 621, 622], "ζ = 1/2": [126, 126, 126, 126, 158, 158, 158, 158, 161, 161, 161, 161, 184, 184, 184, 184, 184, 184, 184, 184, 216, 216, 216, 216, 233, 233, 233, 233, 236, 236, 236, 236, 249, 249, 249, 249, 258, 258, 258, 258, 262, 262, 262, 262, 268, 268, 268, 268, 287, 287, 287, 287, 301, 301, 301, 301, 324, 324, 324, 324, 580, 580, 580, 580, 598, 598, 598, 598, 620, 620, 620, 620]}}, "density_of_states": {"bin_width_cm-1": 40, "percent_of_modes": [0, 1, 3, 8, 14, 16, 25, 13, 3, 0, 0, 0, 0, 0, 11, 6]}, "mean_frequency_cm-1": 290, "mean_frequency_by_element_cm-1": {"V": 261, "Zn": 200, "N": 555}, "debye_temperature_of_the_mean_frequency_K": 556, "widest_gap_cm-1": 233, "branch_groups": [{"branches": 60, "range_cm-1": [0, 341], "kinetic_energy_percent": {"V": 58, "Zn": 40}}, {"branches": 12, "range_cm-1": [574, 623], "kinetic_energy_percent": {"N": 89, "V": 11}}], "zero_point_energy_meV_per_atom": 53.9, "vibrational_free_energy_meV_per_atom": {"50 K": 54, "100 K": 53, "200 K": 43, "298 K": 25, "600 K": -70, "1000 K": -253}, "vibrational_entropy_J_per_K_mol_atoms": {"50 K": 0.7, "100 K": 4.4, "200 K": 13.9, "298 K": 21.7, "600 K": 37.4, "1000 K": 49.8}, "isochoric_heat_capacity_J_per_K_mol_atoms": {"50 K": 2.2, "100 K": 9.4, "200 K": 17.6, "298 K": 20.9, "600 K": 23.8, "1000 K": 24.5}, "isochoric_specific_heat_at_298_K_J_per_g_K": 0.421, "mean_on_site_force_constant_N_per_m": {"V": 226, "Zn": 167, "N": 267}, "rms_displacement_along_one_axis_at_298_K_Å": {"V": 0.056, "Zn": 0.064, "N": 0.062}, "rms_displacement_along_one_axis_at_0_K_Å": {"V": 0.037, "Zn": 0.038, "N": 0.05}}, "structure": {"cell": {"a": 6.521}, "sites": [["V", "12d", 0.125, 0.2122, 0.4622], ["Zn", "8c", 0.0731, 0.0731, 0.0731], ["N", "4a", 0.375, 0.375, 0.375]], "relaxed_in": "r²SCAN", "starting_structure": "a calculated one from the Materials Project"}, "ground_state": {"method": "r²SCAN", "program": "dft", "energy_above_hull_meV_per_atom": 0, "magnetic_order": "none"}, "notes_on_the_results": {"notes": ["The zone's boundary is listed only where a wave doubles the cell. The softest mode there has 66% of its kinetic energy on Zn and 32% on V, and moves the atoms mostly across the wavevector. Zn moves furthest.", "It's calculated as a metal, without LO–TO splitting, so if the real crystal has a gap, the top of each band of modes may be too low."]}, "run_times": {"this_property": ["r²SCAN single point (24 atoms, 432 k-points): 47 s on 4 vCPUs (AMD EPYC).", "r²SCAN single point, 30 runs: from 81 s (24 atoms, 432 k-points) to 4.8 min (48 atoms, 6×6×6 k-mesh) on 16 vCPUs (AMD EPYC), summing to 92 min.", "phonopy, phonon spectrum and thermal properties from given force constants (24 atoms): 1 s on 4 vCPUs (AMD EPYC).", "phonopy, phonon density of states from given force constants (24 atoms): 1 s on 4 vCPUs (AMD EPYC).", "phonopy, phonon dispersion from given force constants (24 atoms): 1 s on 4 vCPUs (AMD EPYC).", "Together these used 25 vCPU-hours."]}}